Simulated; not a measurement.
{"formula": "NH6PO4", "space_group": "I-42d", "property": "piezoelectric response", "method": {"name": "r²SCAN, from the Berry phases and stresses of strained cells, the Born charges and the vibrations at Γ, at 0 K", "program": "dft", "known_error": "In our tests of r²SCAN on three crystals like wurtzite, d₃₃ was 2 to 20% from the measured one, and a soft crystal's coefficients, or those whose electrons' and atoms' parts largely cancel, can be much further off."}, "notes": ["The remaining notes are on the crystal's structure and ground state.", "The gap in r²SCAN is typically 20 to 30% too narrow, by our tests."], "values": {"largest_longitudinal_e_C_per_m2": null, "largest_longitudinal_d_pC_per_N": null, "largest_shear_d_pC_per_N": null, "size_of_hydrostatic_d_pC_per_N": null, "largest_longitudinal_g_mV_m_per_N": null, "largest_thickness_coupling_k2_percent": null, "largest_shear_thickness_coupling_k2_percent": null, "largest_clamped_film_e31f_C_per_m2": null, "largest_harvesting_figure_GPa": null, "e_C_per_m2": null, "d_pC_per_N": null}, "structure": {"cell": {"a": 7.371, "c": 7.633}, "sites": [["N", "4a", 0, 0, 0], ["H", "8d", 0.3551, 0.25, 0.125], ["H", "16e", -0.1136, 0.5185, 0.1736], ["P", "4b", 0, 0, 0.5], ["O", "16e", 0.0881, 0.6493, 0.8632]], "relaxed_in": "r²SCAN", "starting_structure": "a calculated one from the Materials Project"}, "ground_state": {"method": "r²SCAN", "program": "dft", "energy_above_hull_meV_per_atom": 6, "magnetic_order": "none"}, "notes_on_the_results": {"notes": ["No reliable coefficients were found. A vibration at Γ is imaginary, at 744i cm⁻¹, so in r²SCAN the crystal would distort, unless zero-point motion or heat holds it. The response to a strain is given only at a minimum. That vibration's kinetic energy is 71% H and 20% P. Moving the atoms along the vibration at 744i cm⁻¹ would lower the space group to Fdd2.", "The remaining notes are on the crystal's structure and ground state.", "The crystal lies 6 meV per atom above another structure of this formula, one from the Materials Project in space group Fdd2, made of separate H₂PO₄ and NH₄ groups."]}, "run_times": {"this_property": ["r²SCAN DFPT Γ-point phonons, permittivity and Born charges with their ground state (24 atoms, 45 k-points, further k-points of its own for the field's response): 16 s on 16 vCPUs (AMD EPYC)."]}}